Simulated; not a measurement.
{"reaction": "ZnMe2(NHMe2) → ZnMe2 + HNMe2", "what": "Loss of NHMe2 from (dimethylamine)dimethylzinc as a neutral molecule, in the gas", "ligands": {"Me": "methyl", "NHMe2": "dimethylamine"}, "about": "Each species is calculated as one uncharged molecule in vacuum, in its lowest form found, whatever its form in a real solid, liquid or vapour. Molecules are chosen to fill series, and some have never been made.", "series": ["Loss of L from ZnMe2L as a neutral molecule, in the gas", "Loss of NHMe2 from Zn(NHMe2)Z2 as a neutral molecule, in the gas"], "method": {"program": "The DFT code, in Gaussian basis sets, with all electrons and scalar relativity (X2C).", "structures": "Shapes, conformers and spins were searched with the learned potential OrbMol-v2. The lowest few of each spin were then relaxed in PBE0-D3(BJ), which also gave the harmonic vibrations. That used x2c-TZVPPall on C and H, and the energies' basis on other atoms.", "energies": "Single points on those structures, each with a search for lower electronic states, in x2c-TZVPPall (quadruple zeta from K on) with added diffuse functions, and with no counterpoise correction. Open shells are unrestricted, and so is a singlet where that lowers it. Each species has the spin that is lowest in ωB97M-V, which is the main method. ωB97M(2) is a double hybrid.", "CCSD(T)": "On restricted Hartree–Fock orbitals, in x2c-TZVPPall, plus MP2's change on going to x2c-QZVPPall with added diffuse functions. Hf to Hg instead have cc-pwCVTZ-PP and cc-pwCVQZ-PP, with core potentials. The valence is correlated, with any shells just under it, and the rest is frozen. It isn't extrapolated to a complete basis.", "thermal_terms": "An ideal gas at 1 bar, of rigid rotors with PBE0-D3(BJ)'s unscaled harmonic vibrations. The entropy of modes under about 100 cm⁻¹ is damped by Grimme's formula. Only one conformer counts, so entropies and free energies of floppy molecules are rough. All the methods share these terms, and the spin–orbit shift.", "charges_and_bond_orders": "Intrinsic charges and spin populations come from the DFT code's own form of intrinsic atomic orbitals, and bond orders are Wiberg–Mayer indices in similar orbitals.", "spin_orbit_coupling": "Only degenerate radicals' first-order lowering is counted, from their PBE0 orbitals, or for a free atom from the DFT code's built-in PBE atom."}, "check_against_measurements": "This reaction counts as unchecked, as the check had too few cases like it. On 25 measured binding enthalpies of neutral ligands (mostly CO on transition metals, and amines and ethers on group 13), ωB97M-V is off by a mean of 13 kJ/mol (12%), and misses the marks that were set beforehand.", "check_of_the_search": "Of 139 random reactions that were searched again, with 2.5 times the effort and other random starts, 0 of 263 species and 2 of 32 saddles came out over 4 kJ/mol lower. The largest fall in a barrier was 41 kJ/mol (13%). The reaction enthalpies moved by a mean of 0.1 kJ/mol (0.04%). That leaves out 1 whose repeat hadn't ended.", "products_less_reactants": {"enthalpy_at_298_K_kJ_per_mol": {"ωB97M-V": 37.8, "PBE0-D3(BJ)": 36.7, "r²SCAN-D4": 39.9, "ωB97M(2)": 40.1, "CCSD(T)": 45.2}, "agreement": "The 5 values agree on its sign. They span 8 kJ/mol, or 22% of ωB97M-V's.", "its_parts_kJ_per_mol": {"ωB97M-V electronic energy": 43.9, "spin–orbit shift": 0.0, "PBE0-D3(BJ) zero-point energy": -5.1, "heating to 298 K": -1.0}, "PBE0-D3(BJ)_entropy_at_298_K_J_per_mol_K": 134, "ωB97M-V_Gibbs_energy_at_1_bar_kJ_per_mol": {"298 K": -2, "500 K": -31, "700 K": -59}, "D3(BJ)_dispersion's_part_of_PBE0's_value_kJ_per_mol": 13.7}, "the_broken_bond_in_PBE0-D3(BJ)": {"ligand": "NHMe2", "distances_Å": {"Zn–N": 2.342}, "bond_order": 0.09, "relaxed_force_constant_N_per_m": 29, "ligand's_intrinsic_charge_e": 0.03, "ligand's_Bader_charge_e": 0.07, "electronic_energy_to_part_the_unrelaxed_fragments_kJ_per_mol": 54, "their_relaxation_afterwards_kJ_per_mol": {"the rest": -11, "the ligand": 0}}, "ceilings_on_the_rate": {"method": "A rough ceiling, as no path was searched: the equilibrium constant, times the rate at which the two products would rejoin if every collision of hard spheres 5 Å across did so, and at most kT/h. A barrier to rejoining, a change of spin or the need to line up makes the real rate lower, perhaps by powers of ten. It's the forward rate alone, in the high-pressure limit, so a small molecule at a reactor's pressure can be far slower, and a surface far faster. The rates aren't checked against measurements, and an error of 10 kJ/mol changes one 8-fold at 300 °C. The methods share their entropies, whose error can be tenfold too, and isn't in the spread.", "200 °C": {"log10_of_the_rate_per_s": {"ωB97M-V": 12.8, "PBE0-D3(BJ)": 13.0, "r²SCAN-D4": 12.6, "ωB97M(2)": 12.6, "CCSD(T)": 12.0}, "spread_across_methods_in_powers_of_ten": 0.9, "in_ωB97M-V": {"set_by": "the products' parting", "ΔH_kJ_per_mol": 35, "log10_of_the_prefactor_of_exp(−ΔH/RT)_per_s": 16.7}}, "300 °C": {"log10_of_the_rate_per_s": {"ωB97M-V": 13.1, "PBE0-D3(BJ)": 13.1, "r²SCAN-D4": 13.1, "ωB97M(2)": 13.1, "CCSD(T)": 12.9}, "spread_across_methods_in_powers_of_ten": 0.2, "at the cap that kT/h sets": ["ωB97M-V", "PBE0-D3(BJ)", "r²SCAN-D4", "ωB97M(2)"]}, "400 °C": "In every method it's at the cap that kT/h sets, 10^13.1 per s, so the energies don't limit it."}, "species": [{"species": "ZnMe2(NHMe2)", "name": "(dimethylamine)dimethylzinc", "formula": "C4H13NZn", "spin": "singlet", "starts_relaxed": {"by the learned potential": 40, "by DFT, until clearly higher": 3}, "in_PBE0-D3(BJ)": {"bonds_to_the_centre": [{"ligand": "Me", "count": 2, "distances_Å": {"Zn–C": 1.952}, "bond_order": 0.53, "relaxed_force_constant_N_per_m": 204, "ligand's_intrinsic_charge_e": -0.63}, {"ligand": "NHMe2", "count": 1, "distances_Å": {"Zn–N": 2.342}, "bond_order": 0.09, "relaxed_force_constant_N_per_m": 29, "ligand's_intrinsic_charge_e": 0.03}], "angles_degrees": {"C–Zn–C": [162], "C–Zn–N": [97, 100]}, "centre's_charge_e": {"intrinsic": 1.23, "Bader": 0.86}, "dipole_moment_D": 3.54, "highest_filled_level_eV": -6.48, "orbital_gap_eV": 6.06, "zero_point_energy_kJ_per_mol": 432.8, "entropy_at_298_K_J_per_mol_K": 441, "strongest_harmonic_infrared_bands_[cm⁻¹,km/mol]": [[697, 100], [881, 119], [3006, 134], [3022, 59], [3092, 67]], "atoms_Å": "Zn 0.000 0.000 0.000; C -1.613 0.986 0.488; H -1.891 1.713 -0.282; H -1.469 1.545 1.418; H -2.471 0.328 0.637; C 1.255 -1.456 -0.348; H 1.632 -1.416 -1.375; H 0.815 -2.445 -0.204; H 2.125 -1.391 0.314; C 1.336 2.912 0.269; N 1.403 1.768 -0.624; C 1.085 2.114 -2.000; H 1.972 3.745 -0.057; H 1.636 2.615 1.274; H 0.305 3.264 0.318; H 2.327 1.356 -0.587; H 1.197 1.236 -2.636; H 0.046 2.443 -2.054; H 1.719 2.919 -2.394"}}, {"species": "ZnMe2", "name": "dimethylzinc", "formula": "C2H6Zn", "spin": "singlet", "starts_relaxed": {"by the learned potential": 16, "by DFT, until clearly higher": 1}, "in_PBE0-D3(BJ)": {"bonds_to_the_centre": [{"ligand": "Me", "count": 2, "distances_Å": {"Zn–C": 1.926}, "bond_order": 0.55, "relaxed_force_constant_N_per_m": 230, "ligand's_intrinsic_charge_e": -0.59}], "angles_degrees": {"C–Zn–C": [180]}, "centre's_charge_e": {"intrinsic": 1.17, "Bader": 0.82}, "dipole_moment_D": 0.0, "highest_filled_level_eV": -7.19, "orbital_gap_eV": 6.86, "zero_point_energy_kJ_per_mol": 184.7, "entropy_at_298_K_J_per_mol_K": 304, "strongest_harmonic_infrared_bands_[cm⁻¹,km/mol]": [[620, 48], [718, 102], [1207, 9], [3038, 32], [3121, 50]], "atoms_Å": "Zn 0.000 0.000 0.000; C 0.203 0.789 -1.746; H 0.843 1.673 -1.708; H 0.653 0.083 -2.448; H -0.763 1.095 -2.156; C -0.202 -0.788 1.746; H -1.200 -0.601 2.151; H -0.056 -1.871 1.712; H 0.525 -0.378 2.451"}}, {"species": "HNMe2", "name": "dimethylamine", "formula": "C2H7N", "smiles": "CNC", "spin": "singlet"}], "run_times": ["search over shapes, conformers and spins, with the learned potential OrbMol-v2, 3 runs (9 to 19 atoms): 16 to 64 s each on 4 vCPUs (AMD EPYC, Intel Xeon).", "PBE0-D3(BJ) relaxations and vibrations, in the DFT code (19 atoms): 168 s on 8 vCPUs (AMD EPYC).", "single points in four functionals, with PBE0's charges and bond orders, in the DFT code (19 atoms): 99 s on 8 vCPUs (AMD EPYC).", "PBE0-D3(BJ) relaxations and vibrations, in the DFT code, 2 runs (9 to 10 atoms): 17 to 27 s each on 4 vCPUs (AMD EPYC).", "single points in four functionals, with PBE0's charges and bond orders, in the DFT code, 2 runs (9 to 10 atoms): 24 to 28 s each on 4 vCPUs (AMD EPYC).", "CCSD(T) in a triple-zeta basis, and MP2 in a quadruple-zeta one, in the DFT code (19 atoms): 331 s on 16 vCPUs (AMD EPYC).", "CCSD(T) in a triple-zeta basis, and MP2 in a quadruple-zeta one, in the DFT code, 2 runs (9 to 10 atoms): 11 to 18 s each on 8 vCPUs (AMD EPYC).", "PBE0-D3(BJ) single points of the two unrelaxed fragments, in the DFT code (9 atoms): 7 s on 4 vCPUs (AMD EPYC)."]}